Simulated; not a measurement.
{"material": "amorphous Si₈₉B₁₁ at 2.244 g/cm³", "nominal_atomic_percent": {"B": 11.0, "Si": 89.0}, "how_its_cells_were_made": "Learned potentials (NEPs) cooled 6 melts of about 100 atoms (starting temperature 2500 to 2900 K) at 5.4 to 360 K/ps, at the stated density. Of several coolings of each, the amorphous one of lowest energy was annealed by the learned potential PET-MAD. The amorphous ones were 3 from NEP89 and 3 from the NEP fitted to PBEsol. VASP, in r²SCAN+rVV10 without spin, then relaxed each glass's atoms at 0 K. Springs hindered gas molecules from forming while it was hot. The density is an input. So fast a quench leaves far more dangling bonds than a real film has, and the composition may really crystallise or unmix.", "cell": "Number 4 of 6. One cell's values scatter about the glass's.", "atoms_in_the_cell": {"B": 10, "Si": 87}, "structure": {"method": "A learned potential's quench, last relaxed in r²SCAN+rVV10 by our DFT code.", "cubic_cell_side_angstrom": 12.36, "positions_angstrom": {"B": [[5.37, 0.05, 0.76], [6.85, 4.16, 1.7], [5.52, 10.7, 0.51], [6.34, 1.27, 1.68], [6.7, 3.65, 3.34], [7.56, 10.93, 3.3], [6.17, 1.92, 3.47], [5.18, 1.29, 4.75], [6.94, 2.66, 0.74], [5.78, 2.88, 2.06]], "Si": [[1.58, 7.72, 3.16], [10.08, 6.12, 8.53], [8.95, 6.37, 1.78], [6.28, 8.02, 4.33], [10.76, 9.68, 2.24], [11.56, 8.01, 8.64], [0.25, 11.57, 4.35], [3.05, 6.04, 2.51], [11.72, 4.01, 5.12], [6.51, 6.08, 1.08], [1.54, 1.09, 4.68], [5.67, 1.61, 11.84], [2.73, 8.83, 4.96], [9.87, 0.75, 7.49], [4.03, 8.66, 6.94], [6.25, 6.21, 11.06], [8.14, 3.92, 6.46], [6.13, 10.36, 4.54], [6.28, 1.61, 9.54], [8.23, 9.54, 7.57], [0.91, 4.15, 10.05], [9.2, 6.26, 6.31], [0.72, 4.52, 0.02], [0.86, 3.05, 3.61], [10.45, 12.04, 5.15], [9.52, 8.85, 11.28], [9.48, 8.75, 5.81], [3.46, 0.66, 1.53], [4.25, 9.54, 1.57], [3.7, 2.94, 11.87], [0.94, 9.98, 5.87], [3.96, 10.39, 3.74], [6.26, 8.12, 7.71], [1.69, 10.81, 9.72], [2.67, 5.87, 0.17], [5.74, 12.12, 6.07], [1.29, 7.79, 12.08], [9.29, 10.46, 0.45], [3.59, 0.32, 3.86], [1.69, 11.54, 7.49], [11.57, 2.61, 7.11], [9.03, 12.31, 11.3], [11.85, 6.48, 0.49], [10.06, 9.72, 9.2], [6.77, 6.51, 6.01], [3.16, 3.0, 7.49], [7.18, 11.8, 9.88], [5.34, 8.09, 9.9], [5.57, 10.34, 10.88], [0.19, 2.64, 1.37], [8.78, 4.17, 2.6], [10.7, 12.11, 9.64], [9.3, 10.27, 4.03], [8.18, 2.49, 8.36], [9.53, 3.39, 4.67], [0.57, 0.17, 10.8], [8.71, 2.09, 12.22], [1.26, 8.46, 9.82], [9.26, 3.36, 10.26], [4.35, 3.05, 5.45], [0.38, 10.97, 2.08], [2.84, 5.06, 8.94], [9.66, 1.31, 3.65], [2.98, 4.01, 3.68], [3.97, 1.44, 9.08], [7.59, 0.49, 3.03], [11.19, 4.02, 8.98], [7.65, 11.78, 7.56], [4.95, 7.39, 2.43], [1.06, 0.47, 0.79], [4.2, 4.98, 10.88], [11.73, 8.3, 6.32], [3.94, 11.42, 9.58], [8.48, 5.57, 10.27], [4.02, 11.02, 7.3], [3.79, 2.95, 1.79], [11.58, 7.37, 2.74], [9.68, 6.65, 11.96], [7.55, 8.0, 2.4], [7.21, 10.16, 1.48], [1.92, 9.28, 1.41], [2.03, 2.08, 10.41], [10.21, 2.48, 1.63], [6.23, 4.36, 5.2], [11.23, 6.35, 4.99], [1.32, 1.51, 6.98], [3.2, 7.5, 8.84]]}}, "density": {"method": "It's an input.", "g_per_cm3": 2.24}, "pressure": {"method": "The static pressure at that density, in r²SCAN+rVV10 by our DFT code.", "known_error": "It was within 1.5 GPa of VASP's in 19 films. It depends on the quench, and isn't a prediction of a deposited film's stress.", "gpa": -1.5}, "thermal_conductivity": {"method": "Calculated by the harmonic theory of Allen and Feldman, in r²SCAN+rVV10 without spin, by our plane-wave PAW DFT code. That relaxed the cell's atoms again at its volume, to 0.003 eV/Å, and found its force constants by perturbation theory, at 500 eV and the k-point (¼, ¼, ¼). They were interpolated to 4×4×4 wavevectors. The long-ranged forces of the Born charges are left out in this cell, where the filled and empty levels at that k-point, which may be a defect's, lie within 0.5 eV, and the levels there are smeared by 0.05 eV. A mode's diffusivity sums its couplings to the others by the heat flux, and we gave that sum's delta function a Gaussian's standard deviation of 1.1 meV, which is four spacings of the lower half of the modes. The modes have Bose–Einstein statistics, and the structure is frozen at every temperature. Anharmonicity, the long free paths of sound waves, any electrons' heat and a film's interfaces are left out.", "known_error": "It failed its check, and can read far too low. For 17 films of silicon nitride, silicon and carbon at room temperature, it gave a median 0.7 of the measured value, and 0.4 to 1.0 for eight in ten. It told them apart no better than one constant does. Hydrogenated silicon came out at a third of the measured value, and a bulk diamond-like carbon at under a tenth. Three carbon films read 0.8 to 1.5 at room temperature, and 0.4 to 0.9 at 100 K.", "cautions": ["Some of these results are doubtful; see the notes after them."], "at_300_k_w_per_m_k": 0.75, "along_x_y_and_z_at_300_k_w_per_m_k": [0.706, 0.803, 0.74], "by_temperature_w_per_m_k": {"100 K": 0.459, "150 K": 0.598, "200 K": 0.676, "250 K": 0.721, "300 K": 0.75, "400 K": 0.781, "500 K": 0.796, "600 K": 0.805}, "notes_on_the_results": {"cautions": ["In this cell, halving or doubling the Gaussian changes the value at 300 K by 14%.", "In this cell, halving or doubling the Gaussian changes the value at 100 K by 21%."]}}, "run_times": ["r²SCAN+rVV10 relaxation, perturbation theory and Allen–Feldman sums in our DFT code (97 atoms): 609 s on 16 vCPUs (AMD EPYC)."]}